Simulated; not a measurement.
{"material": "amorphous Nb₀.₆Zr₀.₄O₂.₃ on GaN", "family": "amorphous insulators on GaN and silicon carbide", "design": {"channel": "GaN", "host": "Nb", "guest": "Zr", "share": 0.4, "nitrogen": 0}, "what": "one periodic stack of amorphous Nb₀.₆Zr₀.₄O₂.₃ and GaN(0001), with two interfaces", "formula": "Ga120Nb18Zr12H18N120O78", "method": "Quenched from the melt with the learned potential PET-MAD, and partly relaxed in r²SCAN with the channel's inner planes held. The barriers use this stack's line-up, HSE06 edges for the channel, and dielectric-dependent PBE0 edges for the vibrating glass. The channel is two mirrored halves, whose backs are capped with hydrogen and face each other across a gap.", "check_against_measurements": {"summary": "Barriers for holes were compared with 18 photoemission values from three groups, mostly of simple oxides on GaN. A change of insulator within one group's values was 0.63 eV off, against 1.03 eV for predicting no change, but among the metal oxides alone it was hardly better than predicting no change. Barriers for electrons failed the same check (1.6 eV off, no better than no change), and oxynitrides, the interface's own dipole and the other properties are unchecked.", "properties": {"barrier for holes": {"bar": "missed, with an error in a change of 0.63 eV, where 0.5 was allowed and predicting no change gives 1.03", "least_change_taken_as_resolved": "0.65 eV"}}, "failed": {"barrier for electrons": "an error in a change of 1.63 eV, against a bar of 0.50 and 1.60 for predicting no change"}}, "known_limit": "Against 12 measured cases on GaN and SiC, ten of this method's conduction edges were within about 0.8 eV, as often high as low. MgO's was about 3 eV too low, and that of an oxide of Al and Ti 1.5 eV too high. So a change in the barrier for electrons between insulators was no better than predicting none.", "caveats": ["By our own rule, a cell is partly crystallised if its cations' strongest Bragg peak is over half a perfect crystal's. Glassy ones have 0.15 to 0.4 of it, and some lie between.", "The hybrid's gaps of these glasses can miss those of real films by about 2 eV either way. Silica's is 9.9 eV against a measured 8.9 (Afanas'ev and Stesmans, 2000), and MgO's barriers on GaN are 2.3 eV for holes and 0.1 for electrons, against a measured 1.2 and 2.8 (Supardan and colleagues, 2019)."], "quench_ps": 13.8, "partly_crystallised": false, "strongest_bragg_peak_of_the_cations": 0.348, "barriers_ev": {"electrons": 0.885, "holes": 1.136}, "r2scan_gap_at_one_k_point_ev": 2.203, "largest_force_left_ev_angstrom": 0.249, "structure_from_learned_potential": {"lattice_angstrom": [[9.567, 5.524, 0.0], [-9.567, 5.524, 0.0], [0.0, 0.0, 47.887]], "sites_fractional": [["Ga", 0.0009, 0.5023, 0.5847], ["Ga", 0.1692, 0.8344, 0.5856], ["Ga", 0.9999, 0.0039, 0.5885], ["Ga", 0.1672, 0.3334, 0.5863], ["Ga", 0.3357, 0.6666, 0.5855], ["Ga", 0.3386, 0.1659, 0.5854], ["Ga", 0.5045, 0.5012, 0.5876], ["Ga", 0.6671, 0.8313, 0.5851], ["Ga", 0.504, 0.9978, 0.5847], ["Ga", 0.6729, 0.3364, 0.5835], ["Ga", 0.8342, 0.669, 0.5871], ["Ga", 0.8335, 0.1692, 0.5816], ["N", 0.1696, 0.6689, 0.5723], ["N", 0.3368, 0.9998, 0.572], ["N", 0.1697, 0.1669, 0.5741], ["N", 0.3361, 0.4983, 0.5734], ["N", 0.5007, 0.8305, 0.5718], ["N", 0.5018, 0.3345, 0.5725], ["N", 0.6671, 0.6656, 0.5723], ["N", 0.834, 0.9994, 0.5724], ["N", 0.6653, 0.1659, 0.571], ["N", 0.8384, 0.5064, 0.5719], ["N", 0.0026, 0.8385, 0.5742], ["N", 0.0034, 0.3366, 0.5714], ["Ga", 0.1674, 0.6673, 0.5316], ["Ga", 0.3338, 1.0, 0.5315], ["Ga", 0.1668, 0.1664, 0.5324], ["Ga", 0.3343, 0.4996, 0.5323], ["Ga", 0.5, 0.8326, 0.5314], ["Ga", 0.4998, 0.334, 0.5318], ["Ga", 0.6664, 0.6658, 0.5319], ["Ga", 0.8336, 0.9988, 0.5316], ["Ga", 0.6657, 0.1663, 0.5307], ["Ga", 0.8345, 0.5018, 0.5314], ["Ga", 0.0001, 0.8342, 0.5326], ["Ga", 0.0015, 0.3347, 0.531], ["N", 0.0, 0.5, 0.5183], ["N", 0.1667, 0.8333, 0.5183], ["N", 0.0, 0.0, 0.5183], ["N", 0.1667, 0.3333, 0.5183], ["N", 0.3333, 0.6667, 0.5183], ["N", 0.3333, 0.1667, 0.5183], ["N", 0.5, 0.5, 0.5183], ["N", 0.6667, 0.8333, 0.5183], ["N", 0.5, 0.0, 0.5183], ["N", 0.6667, 0.3333, 0.5183], ["N", 0.8333, 0.6667, 0.5183], ["N", 0.8333, 0.1667, 0.5183], ["Ga", 0.0, 0.5, 0.4774], ["Ga", 0.1667, 0.8333, 0.4774], ["Ga", 0.0, 0.0, 0.4774], ["Ga", 0.1667, 0.3333, 0.4774], ["Ga", 0.3333, 0.6667, 0.4774], ["Ga", 0.3333, 0.1667, 0.4774], ["Ga", 0.5, 0.5, 0.4774], ["Ga", 0.6667, 0.8333, 0.4774], ["Ga", 0.5, 0.0, 0.4774], ["Ga", 0.6667, 0.3333, 0.4774], ["Ga", 0.8333, 0.6667, 0.4774], ["Ga", 0.8333, 0.1667, 0.4774], ["N", 0.1667, 0.6667, 0.4641], ["N", 0.3333, 1.0, 0.4641], ["N", 0.1667, 0.1667, 0.4641], ["N", 0.3333, 0.5, 0.4641], ["N", 0.5, 0.8333, 0.4641], ["N", 0.5, 0.3333, 0.4641], ["N", 0.6667, 0.6667, 0.4641], ["N", 0.8333, 1.0, 0.4641], ["N", 0.6667, 0.1667, 0.4641], ["N", 0.8333, 0.5, 0.4641], ["N", 0.0, 0.8333, 0.4641], ["N", 1.0, 0.3333, 0.4641], ["Ga", 0.1667, 0.6667, 0.4232], ["Ga", 0.3333, 1.0, 0.4232], ["Ga", 0.1667, 0.1667, 0.4232], ["Ga", 0.3333, 0.5, 0.4232], ["Ga", 0.5, 0.8333, 0.4232], ["Ga", 0.5, 0.3333, 0.4232], ["Ga", 0.6667, 0.6667, 0.4232], ["Ga", 0.8333, 1.0, 0.4232], ["Ga", 0.6667, 0.1667, 0.4232], ["Ga", 0.8333, 0.5, 0.4232], ["Ga", 0.0, 0.8333, 0.4232], ["Ga", 1.0, 0.3333, 0.4232], ["N", 0.0, 0.5, 0.4098], ["N", 0.1667, 0.8333, 0.4098], ["N", 0.0, 0.0, 0.4098], ["N", 0.1667, 0.3333, 0.4098], ["N", 0.3333, 0.6667, 0.4098], ["N", 0.3333, 0.1667, 0.4098], ["N", 0.5, 0.5, 0.4098], ["N", 0.6667, 0.8333, 0.4098], ["N", 0.5, 0.0, 0.4098], ["N", 0.6667, 0.3333, 0.4098], ["N", 0.8333, 0.6667, 0.4098], ["N", 0.8333, 0.1667, 0.4098], ["Ga", 0.0, 0.5, 0.369], ["Ga", 0.1667, 0.8333, 0.369], ["Ga", 0.0, 0.0, 0.369], ["Ga", 0.1667, 0.3333, 0.369], ["Ga", 0.3333, 0.6667, 0.369], ["Ga", 0.3333, 0.1667, 0.369], ["Ga", 0.5, 0.5, 0.369], ["Ga", 0.6667, 0.8333, 0.369], ["Ga", 0.5, 0.0, 0.369], ["Ga", 0.6667, 0.3333, 0.369], ["Ga", 0.8333, 0.6667, 0.369], ["Ga", 0.8333, 0.1667, 0.369], ["N", 0.1667, 0.6667, 0.3556], ["N", 0.3333, 1.0, 0.3556], ["N", 0.1667, 0.1667, 0.3556], ["N", 0.3333, 0.5, 0.3556], ["N", 0.5, 0.8333, 0.3556], ["N", 0.5, 0.3333, 0.3556], ["N", 0.6667, 0.6667, 0.3556], ["N", 0.8333, 1.0, 0.3556], ["N", 0.6667, 0.1667, 0.3556], ["N", 0.8333, 0.5, 0.3556], ["N", 0.0, 0.8333, 0.3556], ["N", 1.0, 0.3333, 0.3556], ["H", 0.3333, 1.0, 0.3343], ["H", 0.1667, 0.1667, 0.3343], ["H", 0.3333, 0.5, 0.3343], ["H", 0.5, 0.8333, 0.3343], ["H", 0.6667, 0.6667, 0.3343], ["H", 0.6667, 0.1667, 0.3343], ["H", 0.8333, 0.5, 0.3343], ["H", 0.0, 0.8333, 0.3343], ["H", 1.0, 0.3333, 0.3343], ["Ga", 0.9991, 0.5056, 0.0001], ["Ga", 0.1669, 0.8405, 0.9974], ["Ga", 0.9986, 0.0035, 0.0007], ["Ga", 0.1659, 0.3359, 0.0031], ["Ga", 0.3306, 0.6714, 0.0011], ["Ga", 0.3332, 0.1719, 0.9978], ["Ga", 0.5022, 0.5029, 0.0], ["Ga", 0.6655, 0.8335, 0.0004], ["Ga", 0.5061, 0.0058, 0.9999], ["Ga", 0.6689, 0.3329, 0.999], ["Ga", 0.8294, 0.6667, 0.9984], ["Ga", 0.8338, 0.171, 0.0018], ["N", 0.1651, 0.6741, 0.0133], ["N", 0.3362, 0.005, 0.0116], ["N", 0.167, 0.1678, 0.0142], ["N", 0.3357, 0.5059, 0.0136], ["N", 0.5002, 0.8364, 0.0136], ["N", 0.5011, 0.3341, 0.0123], ["N", 0.6669, 0.6686, 0.0138], ["N", 0.8315, 0.001, 0.0135], ["N", 0.6673, 0.1696, 0.0146], ["N", 0.8307, 0.5022, 0.0131], ["N", 0.9973, 0.8338, 0.0121], ["N", 0.9998, 0.3398, 0.0145], ["Ga", 0.1662, 0.6681, 0.0539], ["Ga", 0.3336, 0.0006, 0.0531], ["Ga", 0.1673, 0.1663, 0.0545], ["Ga", 0.3345, 0.5014, 0.0544], ["Ga", 0.5003, 0.834, 0.0542], ["Ga", 0.5001, 0.3328, 0.0534], ["Ga", 0.6672, 0.6668, 0.0541], ["Ga", 0.8331, 0.9998, 0.0543], ["Ga", 0.6664, 0.1672, 0.0546], ["Ga", 0.8327, 0.5002, 0.0538], ["Ga", 0.9997, 0.8326, 0.0534], ["Ga", 0.9998, 0.3346, 0.0547], ["N", 0.0, 0.5, 0.0676], ["N", 0.1667, 0.8333, 0.0676], ["N", 0.0, 0.0, 0.0676], ["N", 0.1667, 0.3333, 0.0676], ["N", 0.3333, 0.6667, 0.0676], ["N", 0.3333, 0.1667, 0.0676], ["N", 0.5, 0.5, 0.0676], ["N", 0.6667, 0.8333, 0.0676], ["N", 0.5, 0.0, 0.0676], ["N", 0.6667, 0.3333, 0.0676], ["N", 0.8333, 0.6667, 0.0676], ["N", 0.8333, 0.1667, 0.0676], ["Ga", 0.0, 0.5, 0.1085], ["Ga", 0.1667, 0.8333, 0.1085], ["Ga", 0.0, 0.0, 0.1085], ["Ga", 0.1667, 0.3333, 0.1085], ["Ga", 0.3333, 0.6667, 0.1085], ["Ga", 0.3333, 0.1667, 0.1085], ["Ga", 0.5, 0.5, 0.1085], ["Ga", 0.6667, 0.8333, 0.1085], ["Ga", 0.5, 0.0, 0.1085], ["Ga", 0.6667, 0.3333, 0.1085], ["Ga", 0.8333, 0.6667, 0.1085], ["Ga", 0.8333, 0.1667, 0.1085], ["N", 0.1667, 0.6667, 0.1218], ["N", 0.3333, 1.0, 0.1218], ["N", 0.1667, 0.1667, 0.1218], ["N", 0.3333, 0.5, 0.1218], ["N", 0.5, 0.8333, 0.1218], ["N", 0.5, 0.3333, 0.1218], ["N", 0.6667, 0.6667, 0.1218], ["N", 0.8333, 1.0, 0.1218], ["N", 0.6667, 0.1667, 0.1218], ["N", 0.8333, 0.5, 0.1218], ["N", 0.0, 0.8333, 0.1218], ["N", 1.0, 0.3333, 0.1218], ["Ga", 0.1667, 0.6667, 0.1627], ["Ga", 0.3333, 1.0, 0.1627], ["Ga", 0.1667, 0.1667, 0.1627], ["Ga", 0.3333, 0.5, 0.1627], ["Ga", 0.5, 0.8333, 0.1627], ["Ga", 0.5, 0.3333, 0.1627], ["Ga", 0.6667, 0.6667, 0.1627], ["Ga", 0.8333, 1.0, 0.1627], ["Ga", 0.6667, 0.1667, 0.1627], ["Ga", 0.8333, 0.5, 0.1627], ["Ga", 0.0, 0.8333, 0.1627], ["Ga", 1.0, 0.3333, 0.1627], ["N", 0.0, 0.5, 0.1761], ["N", 0.1667, 0.8333, 0.1761], ["N", 0.0, 0.0, 0.1761], ["N", 0.1667, 0.3333, 0.1761], ["N", 0.3333, 0.6667, 0.1761], ["N", 0.3333, 0.1667, 0.1761], ["N", 0.5, 0.5, 0.1761], ["N", 0.6667, 0.8333, 0.1761], ["N", 0.5, 0.0, 0.1761], ["N", 0.6667, 0.3333, 0.1761], ["N", 0.8333, 0.6667, 0.1761], ["N", 0.8333, 0.1667, 0.1761], ["Ga", 0.0, 0.5, 0.2169], ["Ga", 0.1667, 0.8333, 0.2169], ["Ga", 0.0, 0.0, 0.2169], ["Ga", 0.1667, 0.3333, 0.2169], ["Ga", 0.3333, 0.6667, 0.2169], ["Ga", 0.3333, 0.1667, 0.2169], ["Ga", 0.5, 0.5, 0.2169], ["Ga", 0.6667, 0.8333, 0.2169], ["Ga", 0.5, 0.0, 0.2169], ["Ga", 0.6667, 0.3333, 0.2169], ["Ga", 0.8333, 0.6667, 0.2169], ["Ga", 0.8333, 0.1667, 0.2169], ["N", 0.1667, 0.6667, 0.2303], ["N", 0.3333, 1.0, 0.2303], ["N", 0.1667, 0.1667, 0.2303], ["N", 0.3333, 0.5, 0.2303], ["N", 0.5, 0.8333, 0.2303], ["N", 0.5, 0.3333, 0.2303], ["N", 0.6667, 0.6667, 0.2303], ["N", 0.8333, 1.0, 0.2303], ["N", 0.6667, 0.1667, 0.2303], ["N", 0.8333, 0.5, 0.2303], ["N", 0.0, 0.8333, 0.2303], ["N", 1.0, 0.3333, 0.2303], ["H", 0.3333, 1.0, 0.2516], ["H", 0.1667, 0.1667, 0.2516], ["H", 0.3333, 0.5, 0.2516], ["H", 0.5, 0.8333, 0.2516], ["H", 0.6667, 0.6667, 0.2516], ["H", 0.6667, 0.1667, 0.2516], ["H", 0.8333, 0.5, 0.2516], ["H", 0.0, 0.8333, 0.2516], ["H", 1.0, 0.3333, 0.2516], ["O", 0.1376, 0.0124, 0.8497], ["O", 0.5512, 0.0155, 0.9618], ["Zr", 0.822, 0.4958, 0.9331], ["Zr", 0.0062, 0.2527, 0.9344], ["Nb", 0.6695, 0.9981, 0.7496], ["Nb", 0.7676, 0.7106, 0.8238], ["O", 0.0393, 0.9156, 0.908], ["Nb", 0.0264, 0.4452, 0.7053], ["O", 0.611, 0.6791, 0.8371], ["O", 0.4368, 0.3288, 0.7984], ["O", 0.8522, 0.9792, 0.8523], ["Nb", 0.3475, 0.9877, 0.6451], ["O", 0.1888, 0.8025, 0.869], ["O", 0.467, 0.6266, 0.9231], ["O", 0.8439, 0.8662, 0.7987], ["O", 0.9953, 0.6234, 0.9114], ["O", 0.0985, 0.1913, 0.8122], ["O", 0.5122, 0.1121, 0.8628], ["O", 0.8336, 0.3941, 0.7061], ["O", 0.1631, 0.344, 0.9654], ["Zr", 0.6902, 0.6656, 0.6531], ["O", 0.5021, 0.5008, 0.9615], ["O", 0.3928, 0.2615, 0.8558], ["O", 0.0143, 0.8466, 0.7405], ["O", 0.7337, 0.3674, 0.8298], ["O", 0.6513, 0.8188, 0.6237], ["O", 0.5406, 0.1491, 0.8053], ["O", 0.7815, 0.1699, 0.8699], ["O", 0.8208, 0.6857, 0.6245], ["O", 0.6927, 0.3493, 0.621], ["Nb", 0.1603, 0.5072, 0.6428], ["O", 0.6896, 0.8592, 0.7325], ["O", 0.269, 0.0347, 0.7978], ["Nb", 0.7412, 0.9745, 0.8822], ["O", 0.7945, 0.6439, 0.9598], ["O", 0.1495, 0.2012, 0.9205], ["Nb", 0.3847, 0.9547, 0.7983], ["O", 0.8276, 0.7814, 0.6836], ["O", 0.5555, 0.7326, 0.6722], ["O", 0.4738, 0.2367, 0.7166], ["O", 0.3208, 0.6409, 0.6243], ["O", 0.9892, 0.049, 0.6263], ["O", 0.7169, 0.8202, 0.9074], ["Nb", 0.6142, 0.359, 0.796], ["O", 0.8432, 0.184, 0.9639], ["Zr", 0.823, 0.7888, 0.7235], ["O", 0.8287, 0.0912, 0.9166], ["O", 0.5174, 0.9286, 0.7734], ["O", 0.6275, 0.2699, 0.9096], ["O", 0.8358, 0.0893, 0.7676], ["O", 0.5659, 0.8833, 0.8657], ["O", 0.5034, 0.9724, 0.6233], ["O", 0.7194, 0.5943, 0.732], ["O", 0.2014, 0.8576, 0.6239], ["O", 0.0092, 0.3195, 0.6701], ["Nb", 0.4505, 0.0725, 0.7029], ["O", 0.081, 0.6223, 0.7271], ["O", 0.4368, 0.9071, 0.6725], ["Zr", 0.1511, 0.6215, 0.9308], ["O", 0.3797, 0.8824, 0.8314], ["O", 0.8361, 0.192, 0.6199], ["Nb", 0.6998, 0.1717, 0.9337], ["O", 0.5329, 0.1678, 0.6675], ["Zr", 0.3268, 0.4087, 0.9357], ["Nb", 0.1495, 0.03, 0.9397], ["O", 0.7025, 0.5594, 0.9113], ["Nb", 0.654, 0.6655, 0.933], ["Zr", 0.5514, 0.3339, 0.6448], ["O", 0.0659, 0.354, 0.7287], ["O", 0.6147, 0.0806, 0.7204], ["Nb", 0.583, 0.8877, 0.6543], ["O", 0.2744, 0.0055, 0.6784], ["O", 0.6625, 0.3481, 0.7597], ["Nb", 0.15, 0.7935, 0.7439], ["O", 0.0071, 0.021, 0.9619], ["O", 0.7646, 0.0273, 0.6663], ["O", 0.7238, 0.5593, 0.7992], ["O", 0.1671, 0.4556, 0.9197], ["O", 0.8947, 0.7283, 0.8535], ["O", 0.64, 0.4776, 0.6762], ["O", 0.6939, 0.3202, 0.9609], ["Zr", 0.4004, 0.9086, 0.8772], ["O", 0.3204, 0.7034, 0.9629], ["Zr", 0.6725, 0.4099, 0.7183], ["Zr", 0.898, 0.0594, 0.8099], ["O", 0.0016, 0.5412, 0.9623], ["Nb", 0.6818, 0.1877, 0.8408], ["Zr", 0.4926, 0.8285, 0.9389], ["O", 0.5239, 0.4918, 0.6264], ["Zr", 0.2652, 0.1782, 0.8225], ["O", 0.3736, 0.1568, 0.6243], ["O", 0.6435, 0.8058, 0.9619], ["O", 0.8754, 0.3385, 0.9224], ["O", 0.1668, 0.8873, 0.9594], ["O", 0.5746, 0.0002, 0.9108], ["O", 0.3285, 0.7754, 0.9111], ["Nb", 0.4516, 0.2248, 0.8903], ["O", 0.7516, 0.11, 0.816], ["O", 0.3155, 0.9271, 0.7277], ["O", 0.3241, 0.0493, 0.9031], ["O", 0.2198, 0.7915, 0.7786], ["Nb", 0.9309, 0.158, 0.6458], ["O", 0.1397, 0.3359, 0.6252], ["O", 0.0253, 0.5202, 0.6234], ["Nb", 0.0602, 0.8588, 0.872], ["O", 0.425, 0.3561, 0.9085], ["O", 0.1784, 0.5751, 0.679], ["O", 0.3103, 0.1835, 0.9594]]}, "structure_after_r2scan": {"lattice_angstrom": [[9.567, 5.524, 0.0], [-9.567, 5.524, 0.0], [0.0, 0.0, 47.887]], "sites_fractional": [["Ga", 0.9997, 0.4994, 0.5852], ["Ga", 0.1676, 0.8313, 0.5854], ["Ga", 0.9986, 0.0006, 0.588], ["Ga", 0.1657, 0.3302, 0.5864], ["Ga", 0.3337, 0.663, 0.586], ["Ga", 0.337, 0.1625, 0.5856], ["Ga", 0.5029, 0.4974, 0.5879], ["Ga", 0.6655, 0.8282, 0.5852], ["Ga", 0.5022, 0.9945, 0.585], ["Ga", 0.6715, 0.3333, 0.5841], ["Ga", 0.8326, 0.6661, 0.5876], ["Ga", 0.8323, 0.1662, 0.5819], ["N", 0.1682, 0.6657, 0.5724], ["N", 0.3358, 0.9971, 0.572], ["N", 0.1686, 0.1642, 0.574], ["N", 0.3349, 0.4956, 0.5735], ["N", 0.4989, 0.8274, 0.572], ["N", 0.5008, 0.3313, 0.5726], ["N", 0.6657, 0.6625, 0.5725], ["N", 0.8327, 0.9968, 0.5723], ["N", 0.6641, 0.163, 0.5712], ["N", 0.8369, 0.5033, 0.5722], ["N", 0.0008, 0.8352, 0.5741], ["N", 0.002, 0.3338, 0.5716], ["Ga", 0.1672, 0.6668, 0.5317], ["Ga", 0.3338, 0.9998, 0.5316], ["Ga", 0.1668, 0.1662, 0.5324], ["Ga", 0.3342, 0.4994, 0.5324], ["Ga", 0.4997, 0.8323, 0.5315], ["Ga", 0.4998, 0.3337, 0.532], ["Ga", 0.6663, 0.6654, 0.5321], ["Ga", 0.8334, 0.9987, 0.5316], ["Ga", 0.6655, 0.1661, 0.5309], ["Ga", 0.8343, 0.5014, 0.5317], ["Ga", 0.9996, 0.8336, 0.5326], ["Ga", 0.0013, 0.3344, 0.5312], ["N", 0.0, 0.5, 0.5183], ["N", 0.1667, 0.8333, 0.5183], ["N", 0.0, 0.0, 0.5183], ["N", 0.1667, 0.3333, 0.5183], ["N", 0.3333, 0.6667, 0.5183], ["N", 0.3333, 0.1667, 0.5183], ["N", 0.5, 0.5, 0.5183], ["N", 0.6667, 0.8333, 0.5183], ["N", 0.5, 0.0, 0.5183], ["N", 0.6667, 0.3333, 0.5183], ["N", 0.8333, 0.6667, 0.5183], ["N", 0.8333, 0.1667, 0.5183], ["Ga", 0.0, 0.5, 0.4774], ["Ga", 0.1667, 0.8333, 0.4774], ["Ga", 0.0, 0.0, 0.4774], ["Ga", 0.1667, 0.3333, 0.4774], ["Ga", 0.3333, 0.6667, 0.4774], ["Ga", 0.3333, 0.1667, 0.4774], ["Ga", 0.5, 0.5, 0.4774], ["Ga", 0.6667, 0.8333, 0.4774], ["Ga", 0.5, 0.0, 0.4774], ["Ga", 0.6667, 0.3333, 0.4774], ["Ga", 0.8333, 0.6667, 0.4774], ["Ga", 0.8333, 0.1667, 0.4774], ["N", 0.1667, 0.6667, 0.4641], ["N", 0.3333, 1.0, 0.4641], ["N", 0.1667, 0.1667, 0.4641], ["N", 0.3333, 0.5, 0.4641], ["N", 0.5, 0.8333, 0.4641], ["N", 0.5, 0.3333, 0.4641], ["N", 0.6667, 0.6667, 0.4641], ["N", 0.8333, 1.0, 0.4641], ["N", 0.6667, 0.1667, 0.4641], ["N", 0.8333, 0.5, 0.4641], ["N", 0.0, 0.8333, 0.4641], ["N", 1.0, 0.3333, 0.4641], ["Ga", 0.1667, 0.6667, 0.4232], ["Ga", 0.3333, 1.0, 0.4232], ["Ga", 0.1667, 0.1667, 0.4232], ["Ga", 0.3333, 0.5, 0.4232], ["Ga", 0.5, 0.8333, 0.4232], ["Ga", 0.5, 0.3333, 0.4232], ["Ga", 0.6667, 0.6667, 0.4232], ["Ga", 0.8333, 1.0, 0.4232], ["Ga", 0.6667, 0.1667, 0.4232], ["Ga", 0.8333, 0.5, 0.4232], ["Ga", 0.0, 0.8333, 0.4232], ["Ga", 1.0, 0.3333, 0.4232], ["N", 0.0, 0.5, 0.4098], ["N", 0.1667, 0.8333, 0.4098], ["N", 0.0, 0.0, 0.4098], ["N", 0.1667, 0.3333, 0.4098], ["N", 0.3333, 0.6667, 0.4098], ["N", 0.3333, 0.1667, 0.4098], ["N", 0.5, 0.5, 0.4098], ["N", 0.6667, 0.8333, 0.4098], ["N", 0.5, 0.0, 0.4098], ["N", 0.6667, 0.3333, 0.4098], ["N", 0.8333, 0.6667, 0.4098], ["N", 0.8333, 0.1667, 0.4098], ["Ga", 0.0, 0.5, 0.369], ["Ga", 0.1667, 0.8333, 0.369], ["Ga", 0.0, 0.0, 0.369], ["Ga", 0.1667, 0.3333, 0.369], ["Ga", 0.3333, 0.6667, 0.369], ["Ga", 0.3333, 0.1667, 0.369], ["Ga", 0.5, 0.5, 0.369], ["Ga", 0.6667, 0.8333, 0.369], ["Ga", 0.5, 0.0, 0.369], ["Ga", 0.6667, 0.3333, 0.369], ["Ga", 0.8333, 0.6667, 0.369], ["Ga", 0.8333, 0.1667, 0.369], ["N", 0.1667, 0.6667, 0.3556], ["N", 0.3333, 1.0, 0.3556], ["N", 0.1667, 0.1667, 0.3556], ["N", 0.3333, 0.5, 0.3556], ["N", 0.5, 0.8333, 0.3556], ["N", 0.5, 0.3333, 0.3556], ["N", 0.6667, 0.6667, 0.3556], ["N", 0.8333, 1.0, 0.3556], ["N", 0.6667, 0.1667, 0.3556], ["N", 0.8333, 0.5, 0.3556], ["N", 0.0, 0.8333, 0.3556], ["N", 1.0, 0.3333, 0.3556], ["H", 0.3333, 1.0, 0.3343], ["H", 0.1667, 0.1667, 0.3343], ["H", 0.3333, 0.5, 0.3343], ["H", 0.5, 0.8333, 0.3343], ["H", 0.6667, 0.6667, 0.3343], ["H", 0.6667, 0.1667, 0.3343], ["H", 0.8333, 0.5, 0.3343], ["H", 0.0, 0.8333, 0.3343], ["H", 1.0, 0.3333, 0.3343], ["Ga", 0.9996, 0.5045, 0.0004], ["Ga", 0.1665, 0.8406, 0.9979], ["Ga", 0.9977, 0.0029, 0.0007], ["Ga", 0.1643, 0.3343, 0.0033], ["Ga", 0.3306, 0.6717, 0.0004], ["Ga", 0.3311, 0.1713, 0.9977], ["Ga", 0.502, 0.5006, 0.0009], ["Ga", 0.6652, 0.8316, 0.0009], ["Ga", 0.5061, 0.0039, 0.999], ["Ga", 0.6676, 0.3315, 0.9986], ["Ga", 0.8293, 0.6655, 0.9997], ["Ga", 0.8331, 0.1703, 0.0018], ["N", 0.1655, 0.6739, 0.0132], ["N", 0.3371, 0.0052, 0.0112], ["N", 0.166, 0.1668, 0.0144], ["N", 0.3354, 0.5054, 0.0133], ["N", 0.5, 0.8356, 0.0134], ["N", 0.5003, 0.332, 0.0125], ["N", 0.6661, 0.6668, 0.0143], ["N", 0.8305, 0.0002, 0.0135], ["N", 0.666, 0.1681, 0.0142], ["N", 0.8306, 0.5001, 0.0132], ["N", 0.9971, 0.8337, 0.0125], ["N", 0.9991, 0.3387, 0.0147], ["Ga", 0.1663, 0.6681, 0.0539], ["Ga", 0.3341, 0.001, 0.0529], ["Ga", 0.1671, 0.1661, 0.0545], ["Ga", 0.3344, 0.5016, 0.0542], ["Ga", 0.5001, 0.8341, 0.0541], ["Ga", 0.5, 0.3323, 0.0535], ["Ga", 0.667, 0.6666, 0.0545], ["Ga", 0.833, 0.9999, 0.0543], ["Ga", 0.666, 0.1669, 0.0543], ["Ga", 0.8325, 0.4996, 0.0538], ["Ga", 0.9997, 0.8329, 0.0536], ["Ga", 0.9995, 0.3344, 0.0548], ["N", 0.0, 0.5, 0.0676], ["N", 0.1667, 0.8333, 0.0676], ["N", 0.0, 0.0, 0.0676], ["N", 0.1667, 0.3333, 0.0676], ["N", 0.3333, 0.6667, 0.0676], ["N", 0.3333, 0.1667, 0.0676], ["N", 0.5, 0.5, 0.0676], ["N", 0.6667, 0.8333, 0.0676], ["N", 0.5, 0.0, 0.0676], ["N", 0.6667, 0.3333, 0.0676], ["N", 0.8333, 0.6667, 0.0676], ["N", 0.8333, 0.1667, 0.0676], ["Ga", 0.0, 0.5, 0.1085], ["Ga", 0.1667, 0.8333, 0.1085], ["Ga", 0.0, 0.0, 0.1085], ["Ga", 0.1667, 0.3333, 0.1085], ["Ga", 0.3333, 0.6667, 0.1085], ["Ga", 0.3333, 0.1667, 0.1085], ["Ga", 0.5, 0.5, 0.1085], ["Ga", 0.6667, 0.8333, 0.1085], ["Ga", 0.5, 0.0, 0.1085], ["Ga", 0.6667, 0.3333, 0.1085], ["Ga", 0.8333, 0.6667, 0.1085], ["Ga", 0.8333, 0.1667, 0.1085], ["N", 0.1667, 0.6667, 0.1218], ["N", 0.3333, 1.0, 0.1218], ["N", 0.1667, 0.1667, 0.1218], ["N", 0.3333, 0.5, 0.1218], ["N", 0.5, 0.8333, 0.1218], ["N", 0.5, 0.3333, 0.1218], ["N", 0.6667, 0.6667, 0.1218], ["N", 0.8333, 1.0, 0.1218], ["N", 0.6667, 0.1667, 0.1218], ["N", 0.8333, 0.5, 0.1218], ["N", 0.0, 0.8333, 0.1218], ["N", 1.0, 0.3333, 0.1218], ["Ga", 0.1667, 0.6667, 0.1627], ["Ga", 0.3333, 1.0, 0.1627], ["Ga", 0.1667, 0.1667, 0.1627], ["Ga", 0.3333, 0.5, 0.1627], ["Ga", 0.5, 0.8333, 0.1627], ["Ga", 0.5, 0.3333, 0.1627], ["Ga", 0.6667, 0.6667, 0.1627], ["Ga", 0.8333, 1.0, 0.1627], ["Ga", 0.6667, 0.1667, 0.1627], ["Ga", 0.8333, 0.5, 0.1627], ["Ga", 0.0, 0.8333, 0.1627], ["Ga", 1.0, 0.3333, 0.1627], ["N", 0.0, 0.5, 0.1761], ["N", 0.1667, 0.8333, 0.1761], ["N", 0.0, 0.0, 0.1761], ["N", 0.1667, 0.3333, 0.1761], ["N", 0.3333, 0.6667, 0.1761], ["N", 0.3333, 0.1667, 0.1761], ["N", 0.5, 0.5, 0.1761], ["N", 0.6667, 0.8333, 0.1761], ["N", 0.5, 0.0, 0.1761], ["N", 0.6667, 0.3333, 0.1761], ["N", 0.8333, 0.6667, 0.1761], ["N", 0.8333, 0.1667, 0.1761], ["Ga", 0.0, 0.5, 0.2169], ["Ga", 0.1667, 0.8333, 0.2169], ["Ga", 0.0, 0.0, 0.2169], ["Ga", 0.1667, 0.3333, 0.2169], ["Ga", 0.3333, 0.6667, 0.2169], ["Ga", 0.3333, 0.1667, 0.2169], ["Ga", 0.5, 0.5, 0.2169], ["Ga", 0.6667, 0.8333, 0.2169], ["Ga", 0.5, 0.0, 0.2169], ["Ga", 0.6667, 0.3333, 0.2169], ["Ga", 0.8333, 0.6667, 0.2169], ["Ga", 0.8333, 0.1667, 0.2169], ["N", 0.1667, 0.6667, 0.2303], ["N", 0.3333, 1.0, 0.2303], ["N", 0.1667, 0.1667, 0.2303], ["N", 0.3333, 0.5, 0.2303], ["N", 0.5, 0.8333, 0.2303], ["N", 0.5, 0.3333, 0.2303], ["N", 0.6667, 0.6667, 0.2303], ["N", 0.8333, 1.0, 0.2303], ["N", 0.6667, 0.1667, 0.2303], ["N", 0.8333, 0.5, 0.2303], ["N", 0.0, 0.8333, 0.2303], ["N", 1.0, 0.3333, 0.2303], ["H", 0.3333, 1.0, 0.2516], ["H", 0.1667, 0.1667, 0.2516], ["H", 0.3333, 0.5, 0.2516], ["H", 0.5, 0.8333, 0.2516], ["H", 0.6667, 0.6667, 0.2516], ["H", 0.6667, 0.1667, 0.2516], ["H", 0.8333, 0.5, 0.2516], ["H", 0.0, 0.8333, 0.2516], ["H", 1.0, 0.3333, 0.2516], ["O", 0.1079, 0.9845, 0.8512], ["O", 0.5521, 0.0093, 0.9606], ["Zr", 0.8312, 0.5004, 0.9346], ["Zr", 0.9989, 0.25, 0.9349], ["Nb", 0.6429, 0.9567, 0.7498], ["Nb", 0.7415, 0.6685, 0.8275], ["O", 0.015, 0.8997, 0.9096], ["Nb", 0.0134, 0.424, 0.7049], ["O", 0.5988, 0.6538, 0.8447], ["O", 0.4087, 0.2777, 0.7971], ["O", 0.8531, 0.9765, 0.8561], ["Nb", 0.3417, 0.9785, 0.6451], ["O", 0.1837, 0.7996, 0.8716], ["O", 0.4517, 0.6039, 0.9263], ["O", 0.8154, 0.8267, 0.8039], ["O", 0.0026, 0.6271, 0.9124], ["O", 0.0788, 0.1576, 0.8104], ["O", 0.4766, 0.0841, 0.8637], ["O", 0.8199, 0.3707, 0.7057], ["O", 0.1569, 0.3417, 0.9658], ["Zr", 0.6839, 0.6527, 0.6535], ["O", 0.5056, 0.4872, 0.9623], ["O", 0.3611, 0.24, 0.8563], ["O", 0.999, 0.8252, 0.7416], ["O", 0.6885, 0.3229, 0.8321], ["O", 0.6482, 0.8121, 0.6235], ["O", 0.5191, 0.1032, 0.8045], ["O", 0.7698, 0.1671, 0.8721], ["O", 0.8168, 0.6758, 0.625], ["O", 0.6873, 0.3394, 0.6217], ["Nb", 0.1564, 0.4971, 0.6429], ["O", 0.6581, 0.8187, 0.7315], ["O", 0.2449, 0.9903, 0.8012], ["Nb", 0.7345, 0.9684, 0.8838], ["O", 0.7929, 0.6387, 0.9613], ["O", 0.1411, 0.1953, 0.9206], ["Nb", 0.3615, 0.9131, 0.7988], ["O", 0.8178, 0.7632, 0.6846], ["O", 0.5485, 0.7214, 0.6716], ["O", 0.4632, 0.2159, 0.7173], ["O", 0.3165, 0.6347, 0.6247], ["O", 0.9859, 0.0382, 0.626], ["O", 0.6716, 0.8073, 0.9089], ["Nb", 0.5886, 0.3173, 0.7964], ["O", 0.8414, 0.187, 0.9641], ["Zr", 0.8081, 0.7672, 0.7244], ["O", 0.8196, 0.085, 0.9175], ["O", 0.4903, 0.8816, 0.7732], ["O", 0.603, 0.2421, 0.9097], ["O", 0.8068, 0.036, 0.7687], ["O", 0.5822, 0.9149, 0.8581], ["O", 0.4992, 0.9659, 0.6235], ["O", 0.7121, 0.5732, 0.7332], ["O", 0.1962, 0.8499, 0.6236], ["O", 0.0053, 0.3052, 0.67], ["Nb", 0.4388, 0.0511, 0.7035], ["O", 0.0636, 0.6002, 0.7262], ["O", 0.4316, 0.896, 0.6727], ["Zr", 0.1584, 0.6166, 0.9307], ["O", 0.3545, 0.8302, 0.831], ["O", 0.8321, 0.1817, 0.6203], ["Nb", 0.6889, 0.1661, 0.9326], ["O", 0.5198, 0.1547, 0.668], ["Zr", 0.3183, 0.3878, 0.9365], ["Nb", 0.1405, 0.0226, 0.9391], ["O", 0.7076, 0.5602, 0.9126], ["Nb", 0.6402, 0.6448, 0.9359], ["Zr", 0.5443, 0.3224, 0.6453], ["O", 0.0505, 0.333, 0.7288], ["O", 0.5969, 0.0526, 0.7215], ["Nb", 0.5786, 0.8781, 0.6541], ["O", 0.2631, 0.9863, 0.6783], ["O", 0.6515, 0.3225, 0.7602], ["Nb", 0.1334, 0.7702, 0.7432], ["O", 0.001, 0.0197, 0.9622], ["O", 0.7617, 0.015, 0.6664], ["O", 0.6799, 0.5152, 0.8024], ["O", 0.1602, 0.4454, 0.9198], ["O", 0.8808, 0.6973, 0.8554], ["O", 0.6301, 0.4648, 0.6766], ["O", 0.6894, 0.3191, 0.9603], ["Zr", 0.3942, 0.8818, 0.8743], ["O", 0.3227, 0.7064, 0.9623], ["Zr", 0.6621, 0.3885, 0.7194], ["Zr", 0.8793, 0.0281, 0.8114], ["O", 0.005, 0.5373, 0.9624], ["Nb", 0.6594, 0.1487, 0.8425], ["Zr", 0.5001, 0.8208, 0.9369], ["O", 0.5179, 0.482, 0.6266], ["Zr", 0.2395, 0.142, 0.8231], ["O", 0.3663, 0.149, 0.6244], ["O", 0.6416, 0.7942, 0.9628], ["O", 0.8656, 0.3346, 0.9218], ["O", 0.1637, 0.8893, 0.9603], ["O", 0.566, 0.9857, 0.9088], ["O", 0.3343, 0.7554, 0.9088], ["Nb", 0.4286, 0.2083, 0.89], ["O", 0.7634, 0.115, 0.8168], ["O", 0.3012, 0.9095, 0.7281], ["O", 0.2932, 0.0522, 0.9074], ["O", 0.1962, 0.757, 0.7777], ["Nb", 0.9273, 0.1454, 0.6457], ["O", 0.1377, 0.327, 0.6252], ["O", 0.0204, 0.5098, 0.6239], ["Nb", 0.0405, 0.8354, 0.8745], ["O", 0.429, 0.3555, 0.908], ["O", 0.17, 0.5594, 0.6793], ["O", 0.302, 0.187, 0.9597]]}, "definitions": "The barrier for holes is the channel's valence edge less the insulator's, and that for electrons is the insulator's conduction edge less the channel's. By our own rule, the glass's valence edge passes over one filled level for every 20 anions, which in oxides usually puts it 0.2 to 0.7 eV under the highest, and with nitrogen can put it further. Its conduction edge passes over up to as many empty levels that are spread over fewer than ten atoms.", "run_times": ["r²SCAN and HSE06 on the channel's crystal (4 atoms): 11 s on 16 vCPUs (Intel Xeon).", "melt, quench and vibrations of the glass with PET-MAD, 6 runs (99 atoms): 1,714 to 1,851 s each on 4 vCPUs (AMD EPYC).", "r²SCAN relaxation of the glass in the DFT code, 6 runs (99 atoms): 218 to 491 s each on 16 vCPUs (Intel Xeon).", "levels of the glass in the DFT code, once with HSE06 and twice with dielectric-dependent PBE0, 6 runs (99 atoms): 232 to 501 s each on 16 vCPUs (AMD EPYC, Intel Xeon).", "melt and quench of the insulator on the channel with PET-MAD, 10 runs (276 atoms): 976 to 2,521 s each on 16 vCPUs (AMD EPYC, Intel Xeon).", "r²SCAN relaxation of the stack in the DFT code, 10 runs (366 atoms): 465 to 1,116 s each on 16 vCPUs (Intel Xeon)."]}